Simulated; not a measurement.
{"material": "amorphous SiO₂/largely crystalline HfO₂ with an oxide layer of 50% Po and 50% Th", "family": "dipole layers between amorphous silica and largely crystalline hafnia", "design": {"dopant": "Th", "codopant": "Po", "share": 50}, "added_cations_1e14_per_cm2": {"Po": 3.63, "Th": 3.63}, "method": "Learned potentials made this structure. NEP89 quenched the two films, and PET-MAD relaxed them, and then, with every mass set to 25 u, melted the middle of the stack at 5000 K, held it at 3200 K for 4.5 ps, cooled it to 1400 K in 9 ps and then to 100 K, and relaxed it. r²SCAN at 500 eV (PAW, Γ point, dipole correction) then relaxed it for up to 12 steps, towards 0.12 eV/Å. Atoms tagged 0 stayed where the potentials put them, and those tagged 2 moved as one body. The undoped stacks' and crystalline oxides' values were calculated beforehand in the DFT code, with the same PAW files. A threshold shift is the vacuum step of a blank, which is the same stack with a layer of HfO₂, less this stack's.", "check_against_measurements": "This method missed its check: for six elements, differences between mean shifts were 0.32 V off, where 0.25 was allowed and predicting no change gives 0.44. That supports a large change's direction, and not its size. The other quantities are unchecked. No measured shift was compared for Po. No measured shift was compared for Th.", "limits": "There is no silicon channel, gate metal or fixed charge, and the layer was put at the interface by hand. The potentials have no explicit long-range electrostatics. PET-MAD's energies favour large dipoles more than r²SCAN's do, so it probably exaggerates differences between layers. The slab's free faces can set its gap. The melt's height is fixed by an assumed volume for each oxide, which the added thickness mostly repeats.", "note": "This is one small glass. Its step scatters from glass to glass by 0.6 to 1.2 V, depending on the layer, so only the mean of many is a prediction. A state's shares are as the DFT code divides it among the atoms, and another division would give other shares.", "zero_of_the_shifts": "The blank only adds HfO₂ to HfO₂, which should shift nothing, yet its vacuum step lies 0.26 ± 0.05 V from that of the stack with no layer, for an unknown cause. So the zero of these shifts is unsure by about that much, and those from the blank were mostly more negative than the measured ones.", "threshold_shift_of_all_cells_V": {"mean": -0.834, "standard_error": 0.07, "cells": 127, "mean_from_the_stack_with_no_layer": -0.569}, "r2SCAN": {"vacuum_step_hafnia_less_silica_eV": -1.004, "slab_gap_eV": 3.567, "highest_filled_state_shares": {"O": 0.95, "Si": 0.0, "Hf": 0.05, "Po": 0.0, "Th": 0.0}, "lowest_empty_state_shares": {"O": 0.49, "Si": 0.01, "Hf": 0.05, "Po": 0.43, "Th": 0.02}, "threshold_shift_V": -0.588, "largest_force_left_eV_per_angstrom": 0.098, "dopants": {"Po": {"effective_coordination_number": 3.8, "oxygen_bond_angstrom": 2.095, "share_of_its_oxygens_on_Si": 0.12, "share_of_its_oxygens_on_Hf": 0.59}, "Th": {"effective_coordination_number": 5.84, "oxygen_bond_angstrom": 2.339, "share_of_its_oxygens_on_Si": 0.0, "share_of_its_oxygens_on_Hf": 0.62}}, "Si_O_Si_bridges": 45, "oxygens_on_one_Si": 6, "O_O_bonds": 0}, "structure_from_the_learned_potentials": {"cell_angstrom": [10.5, 10.5, 30.0], "elements": "O O O Si O Si O Si O O O Si Si O Si O Si O O Si O O O Si Si O O O Si Si O Si O Si O Si O Si O Si O O Si O Si O O O O Si O O O O O O O O O O Si O Si O Si O O O O O Si O O O O O Hf O Hf Hf Hf Hf O O O O Hf O O Hf O O Hf O O Hf O O Hf O O O Hf O O O O Hf O Hf Hf O O O Hf O Hf O Hf O Hf O O Hf O O O O O O O O O O Hf Hf O Hf O Hf O O Hf O O O O O Po O O O Po Th Th O O O O O O O Th Th O O Po Po", "tags": "000101100101110000010110110111000110101010011011010010101100001101010001111121112211212122222212221121112121221222111212111222212112112122122112111111111111111111111111", "positions_angstrom": [[5.747, 2.725, 7.775], [1.735, 3.892, 5.806], [0.318, 4.396, 7.953], [6.401, 2.921, 9.253], [6.294, 5.914, 7.635], [4.841, 3.785, 11.825], [1.408, 3.805, 10.44], [0.259, 4.372, 6.325], [9.318, 0.576, 5.544], [8.074, 4.933, 12.176], [5.131, 6.697, 5.539], [9.699, 8.855, 11.317], [0.628, 4.892, 9.489], [1.372, 1.426, 11.728], [8.843, 1.992, 6.205], [10.344, 5.91, 5.922], [7.461, 5.685, 8.737], [9.013, 8.357, 6.184], [1.593, 8.544, 7.908], [4.366, 9.034, 11.969], [6.5, 4.325, 5.584], [5.053, 8.958, 10.455], [0.426, 9.487, 12.153], [5.953, 2.95, 6.186], [1.357, 7.878, 9.34], [3.618, 7.657, 12.326], [3.918, 0.04, 8.771], [9.805, 5.326, 10.331], [7.831, 3.438, 12.739], [4.036, 8.932, 9.182], [9.634, 3.344, 5.715], [9.035, 6.769, 6.386], [1.346, 0.962, 8.577], [1.757, 3.004, 11.851], [6.202, 3.146, 12.657], [6.416, 5.857, 6.005], [0.472, 3.662, 16.043], [2.049, 9.017, 6.426], [7.104, 1.574, 9.906], [10.226, 0.905, 8.608], [7.413, 6.445, 10.16], [4.352, 7.884, 7.878], [3.193, 3.701, 6.534], [1.474, 6.268, 9.329], [8.641, 6.065, 11.164], [0.735, 9.336, 5.568], [3.183, 10.175, 12.088], [3.641, 8.311, 15.073], [9.304, 1.963, 7.774], [8.355, 1.038, 10.827], [8.743, 6.346, 7.959], [9.842, 10.011, 7.881], [0.898, 3.539, 13.118], [4.4, 3.028, 5.621], [1.513, 0.154, 14.087], [3.531, 5.275, 7.015], [5.277, 3.52, 10.277], [3.418, 3.01, 12.069], [7.236, 1.981, 5.87], [2.794, 10.474, 6.533], [9.833, 9.723, 6.281], [7.792, 6.409, 5.431], [1.654, 0.02, 12.467], [4.309, 0.202, 15.429], [3.943, 6.858, 6.641], [9.78, 1.18, 10.099], [7.516, 4.09, 9.054], [10.433, 8.367, 9.944], [2.828, 7.73, 5.828], [3.059, 2.506, 7.656], [2.815, 0.906, 7.886], [8.443, 9.937, 11.224], [5.71, 8.063, 20.917], [0.653, 4.953, 18.304], [4.124, 7.908, 18.801], [7.51, 8.314, 19.087], [0.48, 5.602, 24.139], [7.221, 5.351, 16.71], [7.438, 6.811, 20.4], [7.868, 0.066, 16.758], [2.231, 8.266, 23.034], [7.479, 5.602, 24.139], [6.84, 0.434, 14.902], [2.164, 2.272, 20.627], [7.48, 6.854, 22.555], [4.19, 2.704, 18.776], [9.229, 8.265, 23.037], [5.726, 2.829, 20.961], [7.477, 4.13, 22.751], [5.726, 3.015, 23.041], [0.478, 9.381, 22.751], [9.228, 4.454, 24.566], [7.48, 0.35, 24.145], [7.477, 1.604, 22.563], [4.699, 5.201, 12.504], [0.479, 0.349, 24.145], [5.734, 9.703, 24.566], [2.229, 4.452, 24.568], [3.946, 6.533, 13.842], [7.288, 3.176, 18.75], [7.482, 9.383, 22.748], [8.874, 1.843, 16.347], [5.724, 9.422, 19.086], [5.961, 9.441, 17.054], [5.724, 1.646, 24.517], [3.25, 4.856, 17.195], [2.227, 6.894, 24.506], [0.182, 1.493, 20.462], [5.729, 6.897, 24.509], [3.978, 5.602, 24.137], [5.622, 8.957, 15.086], [3.976, 4.129, 22.749], [9.227, 9.701, 24.569], [9.23, 1.644, 24.517], [2.337, 9.023, 19.073], [8.981, 0.272, 20.424], [2.47, 10.013, 15.702], [2.226, 1.642, 24.52], [9.487, 9.153, 19.328], [5.726, 4.456, 24.563], [4.172, 1.57, 20.447], [8.502, 3.494, 14.224], [5.72, 5.69, 19.805], [2.227, 3.012, 23.044], [0.479, 6.854, 22.554], [3.979, 6.855, 22.553], [2.231, 9.7, 24.564], [7.174, 0.551, 18.536], [9.231, 6.895, 24.511], [9.214, 7.842, 20.941], [0.57, 7.589, 18.986], [0.479, 1.602, 22.562], [0.008, 2.419, 18.714], [2.482, 8.151, 20.894], [9.227, 3.014, 23.042], [4.037, 6.746, 20.457], [3.976, 1.603, 22.562], [5.732, 8.266, 23.034], [5.552, 2.884, 16.146], [3.981, 0.349, 24.144], [3.984, 9.382, 22.75], [5.827, 0.329, 20.581], [7.401, 1.73, 20.286], [0.479, 4.129, 22.752], [3.732, 10.47, 19.198], [5.49, 9.385, 13.075], [2.042, 1.153, 16.714], [9.729, 6.189, 16.22], [10.272, 2.374, 14.668], [2.692, 8.472, 10.009], [8.472, 2.094, 12.07], [8.738, 5.559, 19.463], [0.429, 5.947, 20.211], [1.485, 6.342, 16.542], [5.451, 4.369, 17.911], [9.152, 2.793, 20.962], [0.816, 10.226, 19.619], [5.728, 6.856, 14.823], [2.523, 5.482, 20.136], [7.714, 8.474, 15.391], [2.266, 5.915, 14.618], [9.096, 7.439, 11.932], [9.071, 4.007, 17.657], [2.083, 2.962, 17.943], [1.883, 8.666, 17.082], [9.406, 9.588, 17.414], [5.321, 1.732, 14.573], [7.938, 6.474, 15.12]]}, "structure_after_r2SCAN": {"cell_angstrom": [10.5, 10.5, 30.0], "elements": "O O O Si O Si O Si O O O Si Si O Si O Si O O Si O O O Si Si O O O Si Si O Si O Si O Si O Si O Si O O Si O Si O O O O Si O O O O O O O O O O Si O Si O Si O O O O O Si O O O O O Hf O Hf Hf Hf Hf O O O O Hf O O Hf O O Hf O O Hf O O Hf O O O Hf O O O O Hf O Hf Hf O O O Hf O Hf O Hf O Hf O O Hf O O O O O O O O O O Hf Hf O Hf O Hf O O Hf O O O O O Po O O O Po Th Th O O O O O O O Th Th O O Po Po", "tags": "000101100101110000010110110111000110101010011011010010101100001101010001111121112211212122222212221121112121221222111212111222212112112122122112111111111111111111111111", "positions_angstrom": [[5.747, 2.725, 7.775], [1.735, 3.892, 5.806], [0.318, 4.396, 7.953], [6.419, 2.904, 9.25], [6.294, 5.914, 7.635], [4.859, 3.747, 11.832], [1.428, 3.783, 10.437], [0.259, 4.372, 6.325], [9.318, 0.576, 5.544], [8.108, 4.878, 12.192], [5.131, 6.697, 5.539], [9.709, 8.811, 11.296], [0.645, 4.868, 9.493], [1.378, 1.396, 11.696], [8.843, 1.992, 6.205], [10.344, 5.91, 5.922], [7.461, 5.685, 8.737], [9.013, 8.357, 6.184], [1.593, 8.544, 7.908], [4.41, 9.065, 11.951], [6.5, 4.325, 5.584], [5.088, 8.982, 10.433], [0.44, 9.452, 12.117], [5.953, 2.95, 6.186], [1.374, 7.852, 9.332], [3.719, 7.66, 12.293], [3.918, 0.04, 8.771], [9.814, 5.291, 10.325], [7.85, 3.387, 12.778], [4.048, 8.932, 9.181], [9.634, 3.344, 5.715], [9.035, 6.769, 6.386], [1.346, 0.962, 8.577], [1.771, 2.971, 11.85], [6.21, 3.128, 12.702], [6.416, 5.857, 6.005], [0.487, 3.614, 16.043], [2.049, 9.017, 6.426], [7.123, 1.549, 9.878], [10.226, 0.905, 8.608], [7.426, 6.417, 10.175], [4.352, 7.884, 7.878], [3.193, 3.701, 6.534], [1.492, 6.244, 9.324], [8.657, 6.017, 11.174], [0.735, 9.336, 5.568], [3.193, 10.165, 12.004], [3.695, 8.286, 15.004], [9.304, 1.963, 7.774], [8.357, 1.003, 10.82], [8.743, 6.346, 7.959], [9.842, 10.011, 7.881], [0.93, 3.474, 13.129], [4.4, 3.028, 5.621], [1.57, 0.079, 14.04], [3.531, 5.275, 7.015], [5.303, 3.467, 10.29], [3.436, 2.969, 12.07], [7.236, 1.981, 5.87], [2.794, 10.474, 6.533], [9.833, 9.723, 6.281], [7.792, 6.409, 5.431], [1.673, -0.013, 12.422], [4.353, 0.176, 15.565], [3.943, 6.858, 6.641], [9.781, 1.171, 10.099], [7.516, 4.09, 9.054], [10.44, 8.326, 9.923], [2.828, 7.73, 5.828], [3.059, 2.506, 7.656], [2.815, 0.906, 7.886], [8.458, 9.897, 11.196], [5.756, 7.869, 20.882], [0.702, 4.839, 18.296], [4.152, 7.728, 18.78], [7.563, 8.121, 19.054], [0.526, 5.392, 24.108], [7.316, 5.307, 16.734], [7.482, 6.622, 20.372], [7.959, -0.101, 16.725], [2.277, 8.056, 23.004], [7.525, 5.393, 24.108], [6.882, 0.366, 14.917], [2.214, 2.089, 20.582], [7.527, 6.645, 22.525], [4.244, 2.546, 18.714], [9.276, 8.056, 23.006], [5.781, 2.636, 20.926], [7.524, 3.921, 22.72], [5.773, 2.805, 23.01], [0.525, 9.171, 22.721], [9.274, 4.245, 24.536], [7.527, 0.14, 24.114], [7.524, 1.394, 22.533], [4.722, 5.184, 12.451], [0.526, 0.139, 24.115], [5.78, 9.493, 24.536], [2.276, 4.242, 24.538], [3.993, 6.514, 13.809], [7.315, 3.009, 18.666], [7.528, 9.174, 22.717], [8.988, 1.664, 16.306], [5.773, 9.238, 19.061], [6.003, 9.256, 17.038], [5.77, 1.437, 24.487], [3.29, 4.715, 17.187], [2.274, 6.685, 24.476], [0.229, 1.315, 20.442], [5.775, 6.688, 24.478], [4.024, 5.392, 24.106], [5.673, 8.891, 15.076], [4.022, 3.919, 22.718], [9.274, 9.491, 24.539], [9.277, 1.435, 24.487], [2.388, 8.864, 19.062], [9.031, 0.092, 20.405], [2.504, 9.969, 15.69], [2.273, 1.432, 24.489], [9.537, 8.984, 19.307], [5.773, 4.247, 24.532], [4.224, 1.409, 20.404], [8.545, 3.411, 14.245], [5.771, 5.509, 19.736], [2.273, 2.802, 23.013], [0.525, 6.644, 22.523], [4.026, 6.645, 22.523], [2.278, 9.49, 24.534], [7.247, 0.362, 18.5], [9.278, 6.686, 24.48], [9.277, 7.651, 20.902], [0.636, 7.444, 18.942], [0.525, 1.392, 22.531], [0.053, 2.283, 18.701], [2.499, 7.928, 20.862], [9.274, 2.804, 23.012], [4.091, 6.546, 20.426], [4.022, 1.393, 22.531], [5.778, 8.056, 23.004], [5.544, 2.893, 15.909], [4.028, 0.14, 24.114], [4.03, 9.172, 22.72], [5.876, 0.146, 20.537], [7.446, 1.548, 20.25], [0.526, 3.919, 22.721], [3.775, 10.311, 19.161], [5.488, 9.505, 13.074], [1.943, 1.142, 16.558], [9.825, 6.224, 16.164], [10.328, 2.3, 14.707], [2.711, 8.44, 9.997], [8.446, 2.034, 12.08], [8.822, 5.376, 19.514], [0.517, 5.838, 20.212], [1.552, 6.249, 16.557], [5.489, 4.205, 17.814], [9.185, 2.604, 20.925], [0.87, 10.063, 19.608], [5.792, 6.818, 14.75], [2.578, 5.279, 20.126], [7.796, 8.431, 15.362], [2.344, 5.863, 14.611], [9.12, 7.397, 11.93], [9.122, 3.873, 17.716], [2.122, 2.855, 17.958], [1.966, 8.596, 17.056], [9.489, 9.432, 17.401], [5.332, 1.565, 14.489], [8.026, 6.422, 15.16]]}, "run_times": ["melt and quench of 2 cells with the learned potential PET-MAD, 64 runs (168 atoms): 4,283 to 6,099 s each on 4 vCPUs (AMD EPYC).", "r²SCAN relaxation, 128 runs (168 atoms): 510 to 3,477 s each on 16 vCPUs (AMD EPYC, Intel Xeon).", "HSE06 single point, 4 runs (168 atoms): 760 to 1,526 s each on 16 vCPUs (AMD EPYC, Intel Xeon)."]}